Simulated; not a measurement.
{"formula": "N2O4", "space_group": "P2_1/c", "property": "orbital make-up of the electronic states", "method": {"name": "r²SCAN+rVV10, with Löwdin's projections of the states", "program": "our DFT code", "known_error": "In our tests on 61 crystals, our DFT code and VASP agreed within 0.05 eV on a centre and 1 point on a share nine times in ten, but another choice of orbitals often changes a share by 10 to 60% of itself, and typically moves a centre by 0.1 eV, or by 0.3 for an early metal's d and 0.7 for a metal's p."}, "notes": ["Our DFT code projects the states on free atoms' orbitals, made orthogonal by Löwdin's method, and our own script averages over energy, so counts and shares are approximate.", "A shell's centre is the mean energy of the middle 80% of its filled states, over all its element's atoms, and its marks are the means around their 10% and 90% points. Its count includes its share of the bonds, so a formally empty shell has one too.", "What a shell has below the lowest energy that is counted, as in the 2s bands of N, O and F, is left out, so its count can be short.", "Energies are from the valence-band top, and states are counted down to −12 eV. A shell may have gaps between its marks, so its centre is a mean and needn't be a level. Weight in a distant band can pull a mark far out, and the centre too.", "The shares of the highest filled and the lowest empty state are means over any states that are degenerate with them. Those within 0.3 eV can differ, since a flatter band nearby can outweigh that state.", "The rest of the states lies in shells that aren't named, such as most elements' outer s, or in no orbital, as between the atoms.", "The remaining notes are on the crystal's structure and ground state.", "In a crystal of molecules, the gap in r²SCAN+rVV10 was typically 35 to 45% narrower than by G₀W₀ in our tests."], "values": {"filled_shells": {"N 2p": {"electrons_per_atom": 2.0, "centre_eV": -7.41, "lower_mark_eV": -9.0, "upper_mark_eV": -4.0}, "O 2p": {"electrons_per_atom": 4.2, "centre_eV": -4.21, "lower_mark_eV": -8.7, "upper_mark_eV": -1.0}}, "shares_within_0.3_eV_of_the_valence_band_top_percent": {"O 2p": 80, "N 2p": 12, "the rest": 8}, "shares_within_0.3_eV_of_the_conduction_band_bottom_percent": {"O 2p": 59, "N 2p": 39, "the rest": 2}, "shares_of_the_highest_filled_state_percent": {"O 2p": 80, "N 2p": 12, "the rest": 8}, "shares_of_the_lowest_empty_state_percent": {"O 2p": 58, "N 2p": 39, "the rest": 3}}, "structure": {"cell": {"a": 5.824, "b": 4.578, "c": 6.292, "beta": 119.32}, "sites": [["N", "4e", 0.1628, 0.0058, 0.0187], ["O", "4e", 0.2031, 0.687, 0.4151], ["O", "4e", 0.2894, 0.2034, 0.142]], "relaxed_in": "r²SCAN+rVV10", "starting_structure": "a calculated one from the Materials Project"}, "ground_state": {"method": "r²SCAN+rVV10", "program": "our DFT code", "energy_above_hull_meV_per_atom": 0, "magnetic_order": "none"}, "run_times": {"this_property": ["Our DFT code, r²SCAN+rVV10 single point with density of states (12 atoms, 150 k-points, 1,320-point k-mesh for the density of states): 19 s on 16 vCPUs (AMD EPYC)."]}}